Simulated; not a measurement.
{"formula": "YPt3", "space_group": "Pm-3m", "property": "relaxed structure and ground state", "method": {"name": "MS2", "program": "VASP 6.6.1", "in_general": "The crystal is relaxed with density functional theory in VASP, a plane-wave PAW code, using MS2, a meta-GGA functional, with spin. DFT starts from a learned potential's guess (PET-MAD or PET-OMat) where that lies near the starting structure, and from the starting structure too where the guess goes far. A few collinear magnetic orders are tried wherever a moment survives, and the relaxation keeps the starting symmetry unless such an order lowers it. All this is at 0 K, for perfectly ordered crystals, without zero-point energy, spin–orbit coupling, a Hubbard U or long-range dispersion forces. VASP gives the energies, forces and stresses, and our own optimiser moves the atoms and the cell, with the stress corrected for the finite cutoff. In our tests, runs on one structure settled in states up to 0.17 eV per atom apart, and volumes were up to 8% too small."}, "structure": {"cell": {"a": 4.065}, "sites": [["Y", "1a", 0, 0, 0], ["Pt", "3c", 0, 0.5, 0.5]], "relaxed_in": "MS2", "starting_structure": "a measured one from the Crystallography Open Database", "before_relaxation": {"space_group": "Pm-3m", "cell": {"a": 4.069}, "sites": [["Y", "1a", 0, 0, 0], ["Pt", "3c", 0, 0.5, 0.5]]}}, "values": {"volume_Å3_per_atom": 16.79, "density_g_per_cm3": 16.67, "formation_energy_eV_per_atom": -0.958, "band_gap_eV": 0.0, "magnetic_order": "none"}, "measured": ["Measured at an unlisted temperature: a = 4.069 Å (Erdmann and Keller, Journal of Solid State Chemistry 7, 40, 1973; COD 1537937). The relaxed volume is 0.3% smaller."], "notes_on_the_results": {"notes": ["Relaxed YPt₃: space group Pm-3m, 4 atoms in the primitive cell, 16.79 Å³ per atom, 16.67 g/cm³", "Neighbours: Y has 12 Pt at 2.87 Å [cuboctahedron]. Pt has 4 Y at 2.87 Å and 8 Pt at 2.87 Å [cuboctahedron].", "Formation energy: −0.958 eV per atom, from hcp Y (space group P6_3/mmc, ferromagnetic in MS2, unlike the real metal) and fcc Pt (space group Fm-3m).", "Magnetism: no moments. No lower state came from starting with parallel spins.", "Band gap (MS2): none, so it is a metal. The density of states at the Fermi level, averaged over about 0.1 eV, is 0.75 per eV per atom."]}, "run_times": {"this_calculation": ["VASP, MS2 single point, 3 runs (4 atoms, light settings): from 24 s (500 k-points) to 42 s (500 k-points, spin-polarised) on 4 vCPUs, summing to 94 s.", "The learned potential PET-OMat, finite-difference Hessian to precondition DFT's relaxation, 2 runs (4 atoms): 7 to 9 s each on 4 vCPUs.", "VASP, MS2 relaxation (4 atoms, 250 k-points, 3 steps): 95 s on 4 vCPUs (AMD EPYC).", "VASP, MS2 relaxation (4 atoms, 13×13×13 k-mesh, 3 steps): 1.8 min on 16 vCPUs (AMD EPYC).", "VASP, MS2 single point with band energies (4 atoms, 686 k-points, bands at 78 k-points): 91 s on 4 vCPUs (AMD EPYC).", "Together these used 48 vCPU-minutes."]}}